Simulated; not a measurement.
{"formula": "C15H11ClO2", "space_group": "P-1", "property": "effective masses", "method": {"name": "r²SCAN+rVV10 without spin–orbit coupling or phonons, as the bare bands' conductivity masses, averaged over each edge's carriers at 300 K", "program": "The DFT code and BoltzTraP2 26.3.1"}, "notes": ["A carrier's mass is the harmonic mean over directions.", "The distance to the next band is the least at one k-point, among the states within 0.1 eV of the edge.", "A density-of-states mass gives the effective density of states at 300 K, and can lie under the conductivity mass where a band isn't parabolic.", "Values are capped at 50 mₑ. A heavier mass is only rough, and the interpolation's noise can make it far too light.", "Coordinates of k are in the reciprocal axes of the conventional cell.", "The remaining notes are on the crystal's structure and ground state.", "In a crystal of molecules, the gap in r²SCAN+rVV10 was typically 35 to 45% narrower than by G₀W₀ in our tests."], "structure": {"cell": {"a": 6.072, "b": 7.039, "c": 12.934, "alpha": 89.99, "beta": 94.53, "gamma": 89.76}, "sites": [["C", "2i", -0.0117, 0.3834, 0.3199], ["C", "2i", 0.0737, 0.3442, 0.2258], ["C", "2i", 0.1174, 0.1074, 0.7214], ["C", "2i", 0.1163, 0.3421, 0.4107], ["C", "2i", 0.1828, 0.1392, 0.6221], ["C", "2i", 0.2405, 0.1308, 0.9194], ["C", "2i", 0.2597, 0.1578, 0.806], ["C", "2i", 0.2839, 0.2661, 0.2202], ["C", "2i", 0.3283, 0.2662, 0.4082], ["C", "2i", 0.389, 0.2188, 0.6075], ["C", "2i", 0.4105, 0.2291, 0.312], ["C", "2i", 0.4217, 0.7182, 0.1039], ["C", "2i", 0.4622, 0.2425, 0.7921], ["C", "2i", 0.47, 0.7287, 0.3061], ["C", "2i", 0.4774, 0.2382, 0.5039], ["H", "2i", 0.0411, 0.9578, 0.269], ["H", "2i", 0.0492, 0.3708, 0.4838], ["H", "2i", 0.0881, 0.189, 0.9467], ["H", "2i", 0.0739, 0.0961, 0.5563], ["H", "2i", 0.1754, 0.5561, 0.6778], ["H", "2i", 0.253, -0.0205, 0.9401], ["H", "2i", 0.2712, 0.8055, 0.0906], ["H", "2i", 0.3469, 0.2372, 0.1456], ["H", "2i", 0.3104, 0.6683, 0.3186], ["H", "2i", 0.376, 0.5691, 0.092], ["H", "2i", 0.4246, 0.8296, 0.6899], ["O", "2i", 0.3219, 0.7663, 0.5024], ["O", "2i", 0.4231, 0.2326, 0.9697], ["Cl", "2i", 0.0889, 0.607, 0.8876]], "relaxed_in": "r²SCAN+rVV10", "starting_structure": "a measured one from the Crystallography Open Database"}, "values": {"electron_mass_mₑ": 8.8, "electron_masses_by_direction_mₑ": {"at 9° from b": 4.4, "at 11° from a": 10, "at 4° from the normal to the ab plane": 50}, "electron_density_of_states_mass_mₑ": 6.2, "effective_density_of_conduction_states_at_300_K_per_cm3": 3.9e+20, "conduction_bottom_at": "zone-boundary point k = (0, 0, 0.5)", "distance_to_the_next_conduction_band_eV": 0.18, "hole_mass_mₑ": 4.0, "hole_masses_by_direction_mₑ": {"at 3° from the normal to the bc plane": 2.1, "at 2° from [011]": 3.9, "at 30° from the normal to the ac plane": "over 50"}, "hole_density_of_states_mass_mₑ": 4.6, "effective_density_of_valence_states_at_300_K_per_cm3": 2.5e+20, "valence_top_at": "zone-boundary point k = (0, 0.5, 0.5)", "distance_to_the_next_valence_band_eV": 0.05}, "ground_state": {"method": "r²SCAN+rVV10", "program": "dft", "energy_above_hull_meV_per_atom": 230, "magnetic_order": "none"}, "notes_on_the_results": {"notes": ["Holes, whose edge lies at the zone-boundary point k = (0, 0.5, 0.5): 2.09 mₑ at 3° from the normal to the bc plane, 3.92 at 2° from [011] and 71 at 30° from the normal to the ac plane, with a harmonic mean of 4.02. Their density-of-states mass, with all bands and valleys, is 4.60 mₑ. At the edge's own wavevector, the next band lies 0.16 eV lower. Among the states within 0.1 eV of the edge, that vertical distance falls to about 0.05 eV.", "The remaining notes are on the crystal's structure and ground state.", "Its volume ends 8% smaller than in the measured structure from which it began. The calculation leaves out thermal and zero-point expansion."], "on_the_method": {"known_error": "We have no test on crystals of molecules or on bands as narrow as its electrons' and holes', whose masses depend strongly on the functional, and whose real carriers often hop as small polarons."}}, "run_times": {"this_property": ["r²SCAN+rVV10 single point with band energies, 5 runs (58 atoms, 16 k-points): from 27 s (bands at 50 k-points) to 90 s (bands at 320 k-points) on 16 vCPUs (Intel Xeon), summing to 4.3 min.", "BoltzTraP2, band interpolation and Boltzmann transport (58 atoms, 6 bands, 306 irreducible k-points): 6 s on 4 vCPUs (AMD EPYC).", "Together these used 69 vCPU-minutes."]}}